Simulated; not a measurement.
{"material": "amorphous Mg₀.₅Nd₀.₅O₀.₉₁N₀.₂₃ on GaSb", "family": "amorphous insulators on silicon, germanium and other cubic channels", "design": {"channel": "GaSb", "host": "Mg", "guest": "Nd", "share": 0.5, "nitrogen": 0.2}, "what": "one cell of amorphous Mg₀.₅Nd₀.₅O₀.₉₁N₀.₂₃", "formula": "Mg26Nd26N12O47", "method": "Quenched from the melt with the learned potential PET-MAD, which also gave the vibrations, and relaxed with its cell in r²SCAN (our DFT code). The gap with vibrations is from one snapshot, so its difference from the gap at rest is noisy. A gap is at Γ. It passes over one filled level for every 20 anions, and up to as many empty ones that are spread over fewer than ten atoms. The optical permittivity is from r²SCAN in VASP.", "check_against_measurements": {"summary": "This method failed its check, against internal photoemission from one group on 12 channels and photoemission from seven groups on silicon. Between channels, a change in the insulator's conduction edge over the channel's valence edge was 0.68 eV off (root mean square), where 0.5 was allowed and predicting no change gives 0.70. A change of insulator was 0.69 eV off for electrons, against 0.64, and 0.87 for holes, against 0.92. Without silica, both were about twice as far off as predicting no change. Against internal photoemission, the conduction edges of insulators other than silica lay 0.5 eV too low on silicon, on average, and 0.5 eV too high on germanium. Barriers for holes were 0.7 eV too high on average, and Al₂O₃'s and HfO₂'s on silicon 0.9 to 2.3 eV too high. Nine of the alloy channels weren't compared, SiGe among them. The channel's gap, which the barrier for electrons subtracts, is unchecked, as are the density, the permittivity and the bonds.", "properties": {}}, "known_limit": "Where our DFT code holds a lanthanide's 4f shell in the core, it uses pslibrary's PAW files with an added f projector. That projector was set by agreement with VASP, so a repeat in VASP isn't wholly independent.", "caveats": ["The learned potential treated Nd as La. DFT has Nd with its 4f shell in the core, so the edges leave out any 4f levels.", "By our own rule, a cell is partly crystallised if its cations' strongest Bragg peak is over half a perfect crystal's. Glassy ones have 0.15 to 0.4 of it, and some lie between.", "The hybrid's gaps of these glasses can miss those of real films by about 2 eV either way. Silica's is 9.9 eV against a measured 8.9 (Afanas'ev and Stesmans, 2000)."], "quench_ps": 13.8, "partly_crystallised": false, "density_g_cm3": 5.353, "optical_permittivity_zz": 4.309, "gap_ev": {"r2scan": 2.344, "hse06": 3.044, "dielectric_dependent_pbe0": 3.629, "dielectric_dependent_pbe0_with_vibrations": 3.575}, "cations": {"Mg": {"anions_around": 4.192, "median_bond_angstrom": 2.03}, "Nd": {"anions_around": 6.269, "median_bond_angstrom": 2.443}}, "largest_force_left_ev_angstrom": 0.044, "structure_from_learned_potential": {"lattice_angstrom": [[12.01, 0.0, 0.0], [0.0, 12.01, 0.0], [0.0, 0.0, 12.01]], "sites_fractional": [["O", 0.209, 0.0719, 0.8069], ["O", 0.6819, 0.5073, 0.5353], ["Nd", 0.026, 0.7773, 0.3138], ["O", 0.14, 0.4419, 0.4606], ["Mg", 0.5861, 0.0959, 0.0906], ["Mg", 0.0113, 0.3604, 0.9775], ["Mg", 0.9076, 0.7128, 0.7368], ["Mg", 0.3169, 0.7867, 0.251], ["O", 0.9999, 0.0696, 0.903], ["Nd", 0.5973, 0.3671, 0.1556], ["N", 0.496, 0.7693, 0.6236], ["Mg", 0.1517, 0.1182, 0.9493], ["Nd", 0.7786, 0.0728, 0.3349], ["O", 0.4462, 0.6302, 0.9355], ["O", 0.2487, 0.4917, 0.838], ["Nd", 0.7601, 0.6038, 0.0179], ["Mg", 0.582, 0.4144, 0.6232], ["O", 0.4076, 0.4539, 0.4276], ["O", 0.624, 0.9362, 0.36], ["Mg", 0.7757, 0.6355, 0.4985], ["O", 0.9585, 0.3087, 0.1227], ["Mg", 0.6286, 0.0285, 0.8534], ["O", 0.125, 0.6392, 0.1999], ["Mg", 0.3902, 0.9894, 0.0934], ["O", 0.2328, 0.0191, 0.0442], ["O", 0.7316, 0.8946, 0.877], ["Mg", 0.0061, 0.2014, 0.2328], ["Nd", 0.2301, 0.0545, 0.3854], ["O", 0.4656, 0.5191, 0.6741], ["O", 0.4157, 0.3918, 0.0563], ["O", 0.4464, 0.8732, 0.2053], ["O", 0.8753, 0.332, 0.8916], ["N", 0.9904, 0.5668, 0.7259], ["Mg", 0.1171, 0.0022, 0.1579], ["O", 0.3476, 0.7185, 0.3975], ["O", 0.6473, 0.2695, 0.3422], ["N", 0.6432, 0.3404, 0.7592], ["O", 0.7315, 0.003, 0.1187], ["O", 0.1612, 0.6967, 0.94], ["Mg", 0.7766, 0.6362, 0.2669], ["Nd", 0.5541, 0.9606, 0.5601], ["Nd", 0.7799, 0.1749, 0.6638], ["Nd", 0.2908, 0.2525, 0.1253], ["Nd", 0.8587, 0.152, 0.0189], ["O", 0.8997, 0.6482, 0.1556], ["O", 0.2057, 0.4187, 0.1934], ["O", 0.3636, 0.6476, 0.1709], ["N", 0.0827, 0.7762, 0.4947], ["Nd", 0.3064, 0.1235, 0.6501], ["N", 0.9882, 0.8576, 0.7624], ["Nd", 0.0506, 0.269, 0.5237], ["Mg", 0.6533, 0.8832, 0.0258], ["Nd", 0.5078, 0.6338, 0.4893], ["O", 0.2599, 0.2322, 0.4864], ["O", 0.1565, 0.2773, 0.9655], ["O", 0.8718, 0.3415, 0.5826], ["O", 0.2515, 0.6173, 0.6051], ["Nd", 0.3084, 0.4155, 0.6029], ["Mg", 0.7092, 0.3017, 0.907], ["O", 0.7769, 0.6368, 0.8234], ["Nd", 0.7841, 0.388, 0.4035], ["Mg", 0.0332, 0.6938, 0.0567], ["Mg", 0.4852, 0.7031, 0.0772], ["O", 0.1585, 0.1535, 0.2368], ["N", 0.4468, 0.1345, 0.198], ["O", 0.9693, 0.8508, 0.0342], ["Nd", 0.4874, 0.4413, 0.8752], ["O", 0.1849, 0.8944, 0.2641], ["N", 0.515, 0.98, 0.9765], ["O", 0.7509, 0.033, 0.5286], ["Mg", 0.5183, 0.2258, 0.7311], ["Mg", 0.4829, 0.0007, 0.3054], ["O", 0.1699, 0.0022, 0.56], ["O", 0.3759, 0.2939, 0.7775], ["Mg", 0.8721, 0.9176, 0.1546], ["O", 0.6729, 0.2285, 0.0532], ["O", 0.0371, 0.5195, 0.0053], ["Nd", 0.4566, 0.247, 0.4014], ["Mg", 0.099, 0.5694, 0.8498], ["Mg", 0.6, 0.8079, 0.2577], ["Nd", 0.2616, 0.548, 0.0433], ["Mg", 0.8969, 0.919, 0.8893], ["Mg", 0.4138, 0.9661, 0.8374], ["Mg", 0.2273, 0.328, 0.83], ["O", 0.4909, 0.283, 0.579], ["O", 0.9204, 0.2331, 0.3665], ["N", 0.8703, 0.8979, 0.3285], ["Nd", 0.0528, 0.5908, 0.5488], ["Mg", 0.7516, 0.8468, 0.4381], ["O", 0.9602, 0.1217, 0.6359], ["N", 0.6494, 0.7324, 0.1114], ["Nd", 0.2641, 0.8134, 0.5492], ["N", 0.51, 0.057, 0.7267], ["N", 0.7975, 0.7702, 0.5966], ["O", 0.1458, 0.2721, 0.6973], ["Nd", 0.9986, 0.484, 0.2059], ["Mg", 0.0607, 0.1329, 0.7575], ["Nd", 0.9663, 0.9215, 0.5828], ["O", 0.8908, 0.5778, 0.3925], ["O", 0.652, 0.447, 0.9858], ["Nd", 0.3593, 0.6697, 0.7657], ["Nd", 0.2657, 0.5398, 0.3328], ["O", 0.6736, 0.7062, 0.3779], ["O", 0.7415, 0.4807, 0.2248], ["Nd", 0.8334, 0.4545, 0.7426], ["Nd", 0.6635, 0.7655, 0.7401], ["Nd", 0.1433, 0.8804, 0.8741], ["O", 0.7495, 0.1355, 0.8496], ["O", 0.9601, 0.0607, 0.1644], ["O", 0.3079, 0.8565, 0.7691], ["N", 0.4118, 0.042, 0.4564]]}, "structure_after_r2scan": {"lattice_angstrom": [[11.624, -0.131, 0.142], [-0.131, 11.829, -0.178], [0.142, -0.178, 11.968]], "sites_fractional": [["O", 0.2056, 0.0764, 0.8136], ["O", 0.6833, 0.5043, 0.5161], ["Nd", 0.032, 0.7763, 0.3184], ["O", 0.1398, 0.4356, 0.4693], ["Mg", 0.5726, 0.1, 0.1064], ["Mg", 0.0154, 0.3595, 0.9868], ["Mg", 0.9024, 0.7208, 0.7371], ["Mg", 0.3101, 0.7571, 0.2408], ["O", 0.9872, 0.0829, 0.9126], ["Nd", 0.5994, 0.3858, 0.1501], ["N", 0.4883, 0.7693, 0.6282], ["Mg", 0.1427, 0.1249, 0.9564], ["Nd", 0.7817, 0.0599, 0.3297], ["O", 0.4924, 0.6501, 0.8999], ["O", 0.2635, 0.4909, 0.8396], ["Nd", 0.7783, 0.6051, 0.013], ["Mg", 0.5983, 0.4092, 0.6162], ["O", 0.4194, 0.4392, 0.4257], ["O", 0.6162, 0.9347, 0.3644], ["Mg", 0.7828, 0.6346, 0.4905], ["O", 0.9511, 0.3111, 0.1315], ["Mg", 0.6078, 0.0325, 0.8556], ["O", 0.1518, 0.6424, 0.2082], ["Mg", 0.376, 0.9755, 0.107], ["O", 0.2305, 0.033, 0.0469], ["O", 0.7096, 0.8963, 0.8661], ["Mg", 0.0035, 0.207, 0.2398], ["Nd", 0.2223, 0.0528, 0.38], ["O", 0.4738, 0.5131, 0.6662], ["O", 0.4148, 0.3831, 0.0423], ["O", 0.4423, 0.8584, 0.2042], ["O", 0.8791, 0.3362, 0.899], ["N", 0.0009, 0.5783, 0.7287], ["Mg", 0.1044, 0.9888, 0.1531], ["O", 0.3531, 0.6997, 0.3905], ["O", 0.649, 0.2789, 0.3093], ["N", 0.6448, 0.3443, 0.7626], ["O", 0.7251, 0.0066, 0.1221], ["O", 0.1797, 0.7019, 0.9347], ["Mg", 0.7768, 0.655, 0.2545], ["Nd", 0.55, 0.9553, 0.5729], ["Nd", 0.7608, 0.1812, 0.6505], ["Nd", 0.293, 0.2376, 0.1296], ["Nd", 0.8475, 0.1568, 0.0369], ["O", 0.917, 0.6632, 0.1543], ["O", 0.2033, 0.4075, 0.1961], ["O", 0.3868, 0.6228, 0.1565], ["N", 0.0887, 0.7892, 0.4992], ["Nd", 0.2973, 0.1165, 0.6441], ["N", 0.9704, 0.8775, 0.7633], ["Nd", 0.0455, 0.2557, 0.5312], ["Mg", 0.6442, 0.8894, 0.0234], ["Nd", 0.5093, 0.6236, 0.494], ["O", 0.2862, 0.2392, 0.4957], ["O", 0.166, 0.2845, 0.9722], ["O", 0.8659, 0.3428, 0.5839], ["O", 0.2584, 0.6158, 0.6015], ["Nd", 0.2991, 0.4173, 0.6057], ["Mg", 0.7091, 0.299, 0.9069], ["O", 0.778, 0.6287, 0.8237], ["Nd", 0.7862, 0.3834, 0.3947], ["Mg", 0.0659, 0.7003, 0.0679], ["Mg", 0.5017, 0.6935, 0.0614], ["O", 0.1545, 0.1554, 0.2416], ["N", 0.43, 0.1226, 0.227], ["O", 0.0217, 0.8614, 0.07], ["Nd", 0.4971, 0.4506, 0.8623], ["O", 0.1917, 0.894, 0.2608], ["N", 0.4981, 0.9871, 0.9839], ["O", 0.7555, 0.0175, 0.5273], ["Mg", 0.5205, 0.225, 0.7184], ["Mg", 0.4659, 0.9804, 0.3214], ["O", 0.1245, 0.0627, 0.5433], ["O", 0.375, 0.2944, 0.7434], ["Mg", 0.8726, 0.9031, 0.1497], ["O", 0.6598, 0.2319, 0.0512], ["O", 0.0481, 0.5213, 0.011], ["Nd", 0.4703, 0.2441, 0.4034], ["Mg", 0.1076, 0.5702, 0.8546], ["Mg", 0.5944, 0.8021, 0.2595], ["Nd", 0.2644, 0.5211, 0.0491], ["Mg", 0.8563, 0.9868, 0.8322], ["Mg", 0.3798, 0.9859, 0.848], ["Mg", 0.2353, 0.324, 0.8302], ["O", 0.578, 0.2475, 0.5577], ["O", 0.913, 0.226, 0.3768], ["N", 0.8665, 0.8824, 0.3234], ["Nd", 0.0606, 0.5997, 0.5506], ["Mg", 0.7438, 0.8473, 0.4458], ["O", 0.938, 0.1206, 0.6586], ["N", 0.6667, 0.737, 0.1111], ["Nd", 0.2816, 0.8138, 0.5425], ["N", 0.4925, 0.0595, 0.7302], ["N", 0.7913, 0.766, 0.5997], ["O", 0.1365, 0.2809, 0.7035], ["Nd", 0.9921, 0.4944, 0.2088], ["Mg", 0.0529, 0.1423, 0.765], ["Nd", 0.9563, 0.9291, 0.5804], ["O", 0.9118, 0.5778, 0.3886], ["O", 0.6568, 0.4564, 0.9834], ["Nd", 0.3489, 0.6798, 0.7711], ["Nd", 0.2695, 0.5205, 0.3399], ["O", 0.6686, 0.7019, 0.3771], ["O", 0.7639, 0.4883, 0.2157], ["Nd", 0.8483, 0.4501, 0.751], ["Nd", 0.6497, 0.7494, 0.7493], ["Nd", 0.1194, 0.885, 0.8785], ["O", 0.7509, 0.1259, 0.8445], ["O", 0.9439, 0.0647, 0.1751], ["O", 0.286, 0.8624, 0.7597], ["N", 0.3846, 0.9977, 0.4792]]}, "run_times": ["r²SCAN and HSE06 on the channel's crystal in our DFT code (8 atoms): 64 s on 16 vCPUs (AMD EPYC).", "melt, quench and vibrations of the glass with PET-MAD, 6 runs (111 atoms): 1,107 to 4,014 s each on 4 vCPUs (AMD EPYC, Intel Xeon).", "r²SCAN relaxation of the glass in our DFT code, 6 runs (111 atoms): 157 to 807 s each on 16 vCPUs (AMD EPYC, Intel Xeon).", "levels of the glass in our DFT code, once with HSE06 and twice with dielectric-dependent PBE0, 6 runs (111 atoms): 294 to 798 s each on 16 vCPUs (AMD EPYC, Intel Xeon).", "melt and quench of the insulator on the channel with PET-MAD, 10 runs (265 atoms): 499 to 1,721 s each on 16 vCPUs (AMD EPYC, Intel Xeon).", "r²SCAN relaxation of the stack in our DFT code, 10 runs (265 atoms): 516 to 1,469 s each on 16 vCPUs (AMD EPYC, Intel Xeon)."]}